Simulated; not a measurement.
{"formula": "Sr2GaSbP", "space_group": "P2_1/m", "property": "Mössbauer parameters", "of": {"nucleus": "121Sb"}, "method": {"name": "r²SCAN+rVV10", "program": "dft", "known_error": "In our tests its isomer shifts missed 16 measured ones by 0.5 mm/s on average, and its quadrupole couplings missed 83 measured ones of various elements, three of them Sb's, by 10% in the median."}, "notes": ["The parameters are for atoms at rest. Velocities are for the γ ray of 37.13 keV. The coupling is eQVzz, for the ground level's tabulated quadrupole moment Q of −543 mb (Stone, IAEA, INDC(NDS)-0833, 2021).", "The isomer shift is against InSb, from the density at the nucleus by a straight line that is fitted to the measured shifts of 16 sites. In our tests that line put InSb itself at +0.47 mm/s, and not at zero. How well it ranks similar crystals hasn't been tested.", "Spin–orbit coupling is left out, which can move the gradients at and beside Sb. In our tests it moved some heavy elements' by next to nothing, and Bi's in Bi₂Se₃ by over half.", "Where the asymmetry is near 1, the signs and Vzz's axis say little."], "structure": {"cell": {"a": 7.364, "b": 4.377, "c": 9.718, "beta": 107.31}, "sites": [["Sr", "2e", 0.2117, 0.25, 0.3958], ["Sr", "2e", 0.2341, 0.25, 0.9805], ["Ga", "2e", 0.5088, 0.25, 0.7732], ["Sb", "2e", 0.7054, 0.25, 0.3124], ["P", "2e", 0.8302, 0.25, 0.8176]], "relaxed_in": "r²SCAN+rVV10", "starting_structure": "a calculated one from the Alexandria database"}, "values": {"sites": {"Sb": {"isomer_shift_mm_per_s": 0.41, "quadrupole_coupling_mm_per_s": 6.9, "Vzz_1e21_V_per_m2": -15.7, "asymmetry": 0.88, "Vzz_axis": "at 80° to its shortest bond (to Ga)"}}}, "ground_state": {"method": "r²SCAN+rVV10", "program": "dft", "energy_above_hull_meV_per_atom": 96, "magnetic_order": "none"}, "notes_on_the_results": {"notes": ["By Löwdin's projections, Sb's valence shell holds 1.48 s and 3.61 p electrons, of which the p orbital along the axis of Vzz holds 1.36 electrons, and the two across it 1.13 each on average. These counts move charge from anions to cations, so they compare only between sites with like neighbours, and to about 0.03 electron. In our tests such counts followed large changes of a gradient, but not always those of about 10%. In a few test crystals an s electron was worth about −19 mm/s of shift, and a p electron +1."]}, "run_times": {"this_property": ["r²SCAN+rVV10 single point with electric field gradients, 2 runs (10 atoms): 18 s (630 k-points) and 43 s (1,408 k-points) on 16 vCPUs (AMD EPYC).", "r²SCAN+rVV10 single point (10 atoms, 288 k-points): 18 s on 16 vCPUs (AMD EPYC).", "Together these used 21 vCPU-minutes."]}}